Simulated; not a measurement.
{"material": "amorphous Zr₃₉Te₆₁ oxide", "nominal_atomic_percent": {"O": 66.67, "Te": 20.33, "Zr": 13.0}, "how_its_cells_were_made": "The learned potential PET-MAD-S 1.6 cooled 6 melts of about 100 atoms (starting temperature 3200 to 3900 K) at 71 to 85 K/ps, with its pressure corrected to DFT's, to 45% of their starting temperature, and then to 300 K in a few ps. VASP, in r²SCAN+rVV10 without spin, then relaxed each glass's atoms and volume at 0 K. Springs kept the hot anions from pairing. So fast a quench leaves more disorder than a real glass has, and the composition may really crystallise or unmix.", "cell": "Number 6 of 6. One cell's values scatter about the glass's.", "atoms_in_the_cell": {"O": 68, "Te": 21, "Zr": 13}, "structure": {"method": "A learned potential's quench, last relaxed in r²SCAN+rVV10 by our DFT code.", "cubic_cell_side_angstrom": 11.611, "positions_angstrom": {"O": [[4.39, 5.28, 3.26], [11.09, 6.7, 7.18], [9.62, 2.53, 5.22], [4.04, 3.65, 8.35], [6.81, 0.1, 4.05], [7.36, 1.56, 11.3], [9.07, 1.71, 2.02], [2.47, 2.75, 2.55], [10.24, 7.99, 3.77], [5.53, 0.15, 1.25], [10.07, 9.97, 1.68], [8.97, 8.61, 8.78], [6.74, 4.27, 9.04], [3.92, 0.3, 4.78], [0.36, 1.41, 0.79], [3.3, 1.29, 0.33], [0.85, 2.04, 4.9], [2.88, 4.04, 5.13], [1.26, 11.34, 6.07], [0.78, 5.33, 0.44], [7.5, 10.02, 1.84], [6.25, 8.74, 9.15], [10.58, 7.69, 0.66], [5.02, 6.27, 8.43], [10.07, 4.17, 7.43], [5.91, 0.62, 6.42], [4.0, 9.38, 8.37], [9.9, 4.83, 0.33], [3.5, 5.97, 1.1], [8.88, 0.12, 6.02], [1.84, 10.84, 0.91], [1.56, 5.74, 3.25], [4.81, 9.8, 2.97], [5.66, 5.78, 11.06], [1.6, 2.67, 10.56], [11.56, 4.09, 9.52], [3.72, 7.85, 10.59], [4.17, 6.51, 5.72], [1.51, 5.07, 7.48], [11.51, 3.77, 2.16], [9.88, 2.21, 10.92], [6.37, 9.72, 6.79], [6.91, 7.04, 6.57], [11.2, 10.51, 10.85], [3.69, 0.02, 7.54], [7.25, 2.82, 6.78], [1.6, 2.05, 7.58], [1.35, 8.69, 10.78], [6.82, 8.67, 4.27], [5.04, 11.18, 10.28], [5.82, 1.63, 8.99], [11.34, 4.69, 4.95], [4.04, 9.18, 5.79], [0.74, 8.76, 5.71], [1.7, 7.69, 1.37], [6.79, 5.47, 2.14], [5.03, 2.63, 1.76], [4.93, 3.43, 10.97], [10.63, 10.7, 8.1], [3.04, 5.17, 10.06], [0.82, 9.53, 3.09], [9.05, 8.81, 6.0], [8.04, 8.69, 11.35], [2.27, 7.74, 7.44], [0.55, 6.59, 9.61], [7.65, 11.38, 8.66], [1.56, 10.08, 8.72], [7.21, 3.09, 3.9]], "Te": [[1.57, 0.64, 11.21], [7.46, 2.55, 8.61], [4.13, 1.36, 6.3], [8.02, 3.8, 2.27], [2.91, 6.88, 2.67], [10.69, 5.65, 8.83], [4.58, 4.81, 5.09], [1.24, 6.58, 6.36], [8.92, 8.5, 1.53], [0.27, 1.25, 6.48], [11.39, 9.42, 9.32], [11.12, 9.51, 4.42], [7.66, 7.7, 9.74], [4.92, 4.82, 9.59], [3.7, 1.39, 2.27], [8.03, 7.54, 5.11], [5.7, 9.9, 1.34], [10.93, 5.67, 1.67], [9.02, 0.88, 0.38], [9.61, 4.34, 5.59], [3.13, 9.55, 10.12]], "Zr": [[2.0, 6.68, 11.04], [0.43, 9.39, 1.07], [2.41, 9.78, 6.77], [8.75, 10.33, 7.37], [5.66, 10.36, 4.83], [1.2, 3.71, 3.81], [2.0, 3.67, 8.78], [5.24, 4.74, 1.22], [5.4, 1.39, 11.13], [11.46, 3.29, 11.58], [5.12, 7.86, 7.19], [7.69, 1.49, 5.15], [5.73, 11.0, 8.39]]}}, "density": {"method": "The volume that VASP's r²SCAN+rVV10 gave after the learned potential's quench.", "known_error": "It was 4% from the measured density (root mean square) in 45 oxide glasses and dense films.", "g_per_cm3": 5.26}, "thermal_conductivity": {"method": "Calculated by the harmonic theory of Allen and Feldman, in r²SCAN+rVV10 without spin, by our plane-wave PAW DFT code. That relaxed the cell's atoms again at its volume, to 0.003 eV/Å, and found its force constants by perturbation theory, at 500 eV and Γ. They were interpolated to 4×4×4 wavevectors, with the long-ranged forces of the Born charges. A mode's diffusivity sums its couplings to the others by the heat flux, and we gave that sum's delta function a Gaussian's standard deviation of 0.97 meV, which is four spacings of the lower half of the modes. The modes have Bose–Einstein statistics, and the structure is frozen at every temperature. Anharmonicity, the long free paths of sound waves, any electrons' heat and a film's interfaces are left out.", "known_error": "It usually reads low, and it failed its check on films. For about 55 bulk oxide glasses at room temperature, it gave a median 0.8 of the measured value, and 0.65 to 1.1 for eight in ten. About a quarter of those were measured as diffusivities, which we multiplied by our own heat capacities. For 19 oxide and nitride films the median was 0.8 too, but that range was 0.5 to 1.6, and it predicted the changes between one laboratory's films no better than assuming none. In–Zn and In–Ga–Zn oxides read 0.45 to 0.75, and no oxide of Hf or Zr could be checked. Other temperatures are nearly unchecked, and the cold values can be much lower still, as Si₃N₄'s was at 100 K.", "at_300_k_w_per_m_k": 0.576, "along_x_y_and_z_at_300_k_w_per_m_k": [0.545, 0.578, 0.605], "by_temperature_w_per_m_k": {"100 K": 0.316, "150 K": 0.416, "200 K": 0.487, "250 K": 0.539, "300 K": 0.576, "400 K": 0.624, "500 K": 0.651, "600 K": 0.667}}, "dielectric_response": {"method": "Perturbation theory in r²SCAN+rVV10 by our DFT code, on a shifted 2×2×2 mesh, with the ions' part from the harmonic modes at Γ. One soft mode can dominate that part in a cell.", "known_error": "These weren't themselves checked against measurements. In 356 oxide cells both constants were a median 2% above those of a method in VASP, whose static constant erred by about 25% against measured oxides. That one was 1.6 to 1.8 times too high for five of nine films with much La or Zr, and only 0.4 to 0.6 of the four highest measured constants, those of Nb₂O₅, SrTa₂O₆, LaLuO₃ and a bismuth borate.", "electronic_dielectric_constant": 4.38, "static_dielectric_constant": 16.7, "mean_born_charges_e": {"O": -2.23, "Te": 3.93, "Zr": 5.33}}, "run_times": ["r²SCAN+rVV10 relaxation, perturbation theory with a field and Allen–Feldman sums in our DFT code (102 atoms): 677 s on 16 vCPUs (AMD EPYC)."]}